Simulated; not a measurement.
{"formula": "CsK2Tl3I6", "space_group": "C2/m", "property": "Bader charges", "method": {"name": "r²SCAN+rVV10, with Bader's analysis of the density", "program": "our DFT code", "known_error": "In our tests on over 100 crystals, our DFT code's and VASP's mean charges of an element differed by 0.01 e in the median, and by about 0.3 e at most, in perchlorates, where our DFT code's match a calculation with all the electrons."}, "notes": ["A Bader charge is not an oxidation state: in a salt it's usually smaller, and in an alloy it also counts how the atoms share the space.", "Our own script averages the atoms' charges, and gives any maximum of the density on a bond between two like atoms of a non-metal or metalloid to those atoms.", "The values leave out spin–orbit coupling.", "The remaining notes are on the crystal's structure and ground state.", "Without spin–orbit coupling, the gap in r²SCAN+rVV10 of a halide of Tl or Pb is typically about 10% too narrow.", "With spin–orbit coupling a gap in r²SCAN+rVV10 is usually too narrow, so it needn't be nearer the real one than the gap without."], "values": {"mean_charges_e": {"Cs": 0.79, "K": 0.83, "Tl": 0.6, "I": -0.71}, "mean_basin_volumes_Å3": {"Cs": 39.8, "K": 23.5, "Tl": 34.8, "I": 57.3}}, "structure": {"cell": {"a": 21.816, "b": 5.005, "c": 10.1, "beta": 102.7}, "sites": [["Cs", "2a", 0, 0, 0], ["K", "4i", 0.3305, 0, 0.6598], ["Tl", "2c", 0, 0, 0.5], ["Tl", "4i", 0.3361, 0, 0.1666], ["I", "4i", 0.1664, 0, 0.5882], ["I", "4i", 0.1759, 0, 0.0934], ["I", "4i", 0.4949, 0, 0.7292]], "relaxed_in": "r²SCAN+rVV10", "starting_structure": "a calculated one from the Alexandria database"}, "ground_state": {"method": "r²SCAN+rVV10", "program": "our DFT code", "energy_above_hull_meV_per_atom": 31, "magnetic_order": "none"}, "run_times": {"this_property": ["Our DFT code, r²SCAN+rVV10 single point with Bader charges (12 atoms, 80 k-points): 13 s on 16 vCPUs (Intel Xeon)."]}}